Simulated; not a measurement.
{"formula": "ZnInGaO4", "space_group": "Cmcm", "property": "point defect", "of": {"defect": "O vacancy", "site": ["O", "8g", 0.2389, 0.5086, 0.25]}, "method": {"name": "HSE06 supercell at one k-point, with the atoms held where r²SCAN left them after a search in PBEsol, and corrected for its size", "program": "VASP 6.6.1, with our DFT code for the band gap and the permittivities, and pydefect 0.10.1 for the correction", "known_error": "Seven anion vacancies' levels were 0.5 eV from measured ones on average."}, "notes": ["Only the nearest neighbours are listed, so longer bonds may be left out.", "The remaining notes are on the crystal's structure and ground state.", "The gap of an oxide of Zn, Cd, In or tetravalent Sn in r²SCAN is often half the real one."], "caution": "Some of these results are doubtful; see the notes after them.", "values": {"host_band_gap_eV": 2.74, "stable_charges": null, "transition_levels": [{"charges": "+2/0", "above_valence_band_eV": null, "below_conduction_band_eV": null}]}, "structure": {"cell": {"a": 5.797, "b": 8.96, "c": 6.419}, "sites": [["Zn", "4c", 0, 0.3383, 0.25], ["In", "4a", 0, 0, 0], ["Ga", "4c", 0, 0.6536, 0.25], ["O", "8f", 0, 0.2367, 0.5119], ["O", "8g", 0.2389, 0.5086, 0.25]], "relaxed_in": "r²SCAN", "starting_structure": "a calculated one from the Alexandria database"}, "ground_state": {"method": "r²SCAN", "program": "our DFT code", "energy_above_hull_meV_per_atom": 62, "magnetic_order": "none"}, "notes_on_the_results": {"notes": ["Charges from +2 to 0 were calculated, in a supercell of 84 atoms whose images lie 9.8 Å apart. There, at one mean-value k-point, away from Γ, VASP relaxed eight defect structures with PBEsol, and then, with r²SCAN, the best at each charge that the defect held. A relaxation stops, often at its first step in the second functional, once it is predicted to gain under 4 meV more in the first or 8 meV in the second, and that gain is counted. One that runs out of steps may have up to 50 meV left. The size correction (after Kumagai and Oba) uses a static permittivity of 9 to 23 by axis. Of two sites it is on the one that is lowest at a charge of +2, by 0.45 eV in PBEsol. Its other charges were started only there, and on another site its levels may differ.", "VASP then ran HSE06 on two of the defect's structures and on the perfect cell, with the atoms held. Those are the states that were stable in r²SCAN or might become so, and the hybrid hasn't tested any other charge. The valence-band top is the perfect cell's highest level, moved by r²SCAN's step from its k-point to the true top, and the gap of 2.7 eV is HSE06's by our DFT code.", "As the Fermi level rises through the gap, the defect's charge seems to go from +2 to 0. (+2/0) isn't settled: at a charge of +1, the search for a trapped electron found only one that has at most a quarter of its orbital on any one atom, and whose depth this method can't give. Such a carrier can still be a small polaron that one atom shares with its neighbours. By r²SCAN or r²SCAN+rVV10, with the self-interaction taken out, most that we examined had over two thirds of their orbital on seven atoms. Whatever that state's energy, the charges +2 and 0 cross 2.40 eV above the valence-band top and 0.34 eV below the conduction-band bottom. The charge of 0 may not be stable at all, since the state at a charge of +1 may lie lower. No negative state was found to be stable in the gap.", "Counting from the valence-band top, the study from r²SCAN's energies, in the same gap, has (+2/0) unsettled at 2.33 eV. Not all of that study's levels are settled.", "At a charge of +2, one Ga atom nearby moves 1.3 Å away from the site, and then has 5 O at 1.85 to 2.26 Å. At a charge of 0, one Ga atom nearby moves 1.3 Å away from the site, and then has 5 O at 1.87 to 2.22 Å.", "No run was made at a negative charge, since the search stops where PBEsol shows no level of the defect's own for more electrons, so such a state isn't ruled out.", "The study in r²SCAN has these doubts, which the hybrid hasn't tested. A separate search, for the crystal's neutral vacancies, which our DFT code relaxed from a learned potential's guesses, found this defect lower, with a formation energy at the valence-band top of 1.10 eV at a charge of 0, though perhaps on another site. So a stable charge or a level may be missing or wrong here.", "HSE06 often makes so wide a gap too narrow, by a few tenths of an eV or, in the widest, by over 2 eV, so levels may lie further from one edge or both than is given, and one just inside the true gap may be missed.", "The remaining notes are on the crystal's structure and ground state.", "Another structure of this formula, one from the Materials Project in space group R3m, lies 40 meV per atom below the crystal."]}, "run_times": {"this_property": ["Our DFT code, r²SCAN single point (14 atoms, 60 k-points): 9 s on 4 vCPUs (AMD EPYC).", "Our DFT code, HSE06 single point (14 atoms, 64 k-points): 37 s on 16 vCPUs (AMD EPYC).", "Our DFT code, r²SCAN single point with band energies (14 atoms, 180 k-points, bands at 4 k-points): 11 s on 4 vCPUs (AMD EPYC).", "Our DFT code, r²SCAN DFPT Γ-point phonons, permittivity and Born charges with their ground state (14 atoms, 96 k-points, further k-points of its own for the field's response): 45 s on 16 vCPUs (AMD EPYC).", "pydefect, finite-size charge corrections, 11 runs: 2 to 6 s each on 4 vCPUs (AMD EPYC), summing to 32 s.", "Its runs, timed or not, include those on the perfect crystal, and the semilocal search for the defect's structures."]}}